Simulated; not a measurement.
{"formula": "GaGeSbSe", "space_group": "P3m1", "property": "refractive index and optical absorption", "method": {"name": "r²SCAN+rVV10 by independent particles, moved to HSE06's gap, without excitons, local fields, phonons or spin–orbit coupling", "program": "dft", "known_error": "In our tests on 54 crystals with direct gaps over 1.2 eV, it missed the refractive index measured below the gap by 3% on average, while Abbe numbers were about a quarter too high, and absorption near the edge was often only half the measured."}, "notes": ["Local fields would lower the index and the absorption most for light polarised perpendicular to its layers. In our tests on four layered semiconductors, that index less the one within the layers was 0.2 to 0.6 too high, so a large birefringence may be half the real one, and a small one many times too small or of the wrong sign. If p, d or f levels of Sb form a band edge, spin–orbit coupling mixes them, which can shrink the spread between polarisations.", "Coordinates of k are in the reciprocal axes of the conventional cell."], "caution": "Some of these results are doubtful; see the notes after them.", "values": {"refractive_index_at_long_wavelengths": 3.36, "electronic_permittivity": 11.3, "refractive_index_at_589_nm": 3.97, "refractive_index_at_589_nm_by_polarisation": {"across c": 4.01, "along c": 3.99}, "birefringence_at_long_wavelengths": 0.011, "birefringence_at_589_nm": 0.018, "abbe_number": null, "onset_of_direct_absorption_at_1_per_μm_eV": 0.72, "onset_above_band_gap_eV": 0.02, "onset_of_direct_absorption_at_10_per_μm_eV": 2.03, "direct_absorption_at_589_nm_per_μm": 16, "efficiency_of_an_ideal_solar_cell_0.5_μm_thick_by_direct_absorption_percent": 21.2}, "structure": {"cell": {"a": 3.956, "c": 8.052}, "sites": [["Ga", "1a", 0, 0, 0], ["Ge", "1a", 0, 0, 0.3001], ["Sb", "1b", "1/3", "2/3", 0.4577], ["Se", "1c", "2/3", "1/3", 0.8701]], "relaxed_in": "r²SCAN+rVV10", "starting_structure": "a calculated one from the Alexandria database"}, "ground_state": {"method": "r²SCAN+rVV10", "program": "dft", "energy_above_hull_meV_per_atom": 73, "magnetic_order": "none"}, "notes_on_the_results": {"notes": ["Every transition is moved up by 0.16 eV, which makes the least direct gap 0.71 eV, as in HSE06. That is also its band gap, to within 0.02 eV.", "The transition across r²SCAN+rVV10's least direct gap, at a point near k = (0.02, 0, 0.5), is allowed: its Kane energy 2|p|²/m is 2.15 eV, as a mean over polarisations (0.24 across c and 6.0 along c).", "Some polarisation reaches 1 per μm at 0.71 eV, and at 1.05 eV all of them do, a spread of 0.34 eV. By axis, it is first reached at 1.05 eV across c and 0.71 eV along c.", "Up to 8 eV, the mean ε₂, smoothed by 0.1 eV, has peaks of 16 at 3.5 eV and 18 at 4.5 eV.", "Light of 589 nm lies above the direct gap, so the index there is the real part of a complex one, which we haven't tested and which can change fast with the wavelength. The mean index rises by 0.2083 from 656 to 486 nm, for an Abbe number of 14.2, which doesn't count, since the crystal absorbs at or near those wavelengths.", "Sunlight (AM1.5G) offers 60.8 mA/cm² above the band gap of 0.69 eV, of which a film 500 nm thick on a mirror, with no reflection at its front, absorbs 55.3. With only the radiative loss of a perfect absorber with that gap, a film's efficiency would be 21.2%.", "Spin–orbit coupling, which is left out, narrows the least direct gap by 0.07 eV, and may move the onsets by as much.", "The onsets share the error of HSE06's gap. In our tests on 27 semiconductors to which it gave under 1 eV, HSE06 missed the measured gap by 0.2 eV on average.", "The remaining notes are on the crystal's structure and ground state.", "In r²SCAN+rVV10, a gap as narrow as this crystal's is often half the real one, or less."]}, "run_times": {"this_property": ["HSE06 single point with band energies (4 atoms, 196 k-points, bands at 5 k-points): 26 s on 16 vCPUs (AMD EPYC).", "r²SCAN+rVV10 single point with independent-particle optics (4 atoms, 375 k-points, 50 bands, k·p interpolation between the k-points): 27 s on 4 vCPUs (AMD EPYC).", "r²SCAN+rVV10 single point with independent-particle optics (4 atoms, 375 k-points, 1 k-point for the optics, 7 empty bands): 21 s on 4 vCPUs (AMD EPYC).", "Together these used 10 vCPU-minutes."]}}